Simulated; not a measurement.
{"series": "Ions by the loss of NH2 from MMe2(NH2)2, in the gas", "what_changes": "the central atom, M", "about": "These values are gathered from the members' own records, and the series may have further members that aren't given here. A pair of members is compared in the methods that have both. The methods disagree on it if two put it in opposite orders, each by more than any stated margin, and it's otherwise too close to tell if one is within that margin. Signs are counted likewise. A percentage is null where the mean size is within the margin. Agreement between methods doesn't show that they're right.", "quantities": [{"quantity": "the threshold at 0 K of dissociative attachment, with the electron on what is lost, in eV", "methods_and_checks": ["A threshold is the least energy that an electron has to bring for the parts at rest, with no barrier or resonance calculated, and a negative one means that the step gives out energy. Single points in PySCF, in a triple-zeta basis with diffuse functions (quadruple zeta for CCSD(T)), on ωB97X-D3(BJ) structures, with a shared spin–orbit shift and, unless the value is vertical, zero-point energy. A member may never have been made. Each ion has the lowest form that any start reached. Other isomers weren't searched for, and may lie lower. Thresholds of attachment aren't checked against measurements."], "members": [{"member": "e⁻ + SiMe2(NH2)2 → SiMe2(NH2) + NH2⁻", "ωB97M-V": 4.08, "PBE0-D3(BJ)": 3.93, "r²SCAN-D4": 3.84, "B2GP-PLYP-D3(BJ)": 3.97, "CCSD(T)": 3.97}, {"member": "e⁻ + GeMe2(NH2)2 → GeMe2(NH2) + NH2⁻", "ωB97M-V": 3.05, "PBE0-D3(BJ)": 3.05, "r²SCAN-D4": 2.93, "B2GP-PLYP-D3(BJ)": 3.07, "CCSD(T)": 3.08}, {"member": "e⁻ + SnMe2(NH2)2 → SnMe2(NH2) + NH2⁻", "ωB97M-V": 2.55, "PBE0-D3(BJ)": 2.54, "r²SCAN-D4": 2.41, "B2GP-PLYP-D3(BJ)": 2.53, "CCSD(T)": 2.56}], "agreement": {"margin": 0.05, "all methods": {"on_each_member's_sign": {"agree": 3, "disagree": 0}, "on_each_pair's_order": {"agree": 3, "disagree": 0}}, "PBE0-D3(BJ) against ωB97M-V": {"on_each_member's_sign": {"agree": 3, "disagree": 0}, "on_each_pair's_order": {"agree": 3, "disagree": 0}, "mean_difference": -0.0533, "mean_absolute_difference_as_percent_of_the_mean_size": 1.7, "mean_absolute_difference_in_changes_between_members_as_percent_of_their_mean_size": 9.8}, "r²SCAN-D4 against ωB97M-V": {"on_each_member's_sign": {"agree": 3, "disagree": 0}, "on_each_pair's_order": {"agree": 3, "disagree": 0}, "mean_difference": -0.167, "mean_absolute_difference_as_percent_of_the_mean_size": 5.2, "mean_absolute_difference_in_changes_between_members_as_percent_of_their_mean_size": 7.8}, "B2GP-PLYP-D3(BJ) against ωB97M-V": {"on_each_member's_sign": {"agree": 3, "disagree": 0}, "on_each_pair's_order": {"agree": 3, "disagree": 0}, "mean_difference": -0.0367, "mean_absolute_difference_as_percent_of_the_mean_size": 1.5, "mean_absolute_difference_in_changes_between_members_as_percent_of_their_mean_size": 8.5}, "CCSD(T) against ωB97M-V": {"on_each_member's_sign": {"agree": 3, "disagree": 0}, "on_each_pair's_order": {"agree": 3, "disagree": 0}, "mean_difference": -0.0233, "mean_absolute_difference_as_percent_of_the_mean_size": 1.5, "mean_absolute_difference_in_changes_between_members_as_percent_of_their_mean_size": 9.2}}}, {"quantity": "the threshold at 0 K of dissociative ionisation, in eV", "methods_and_checks": ["A threshold is the least energy that an electron has to bring for the parts at rest, with no barrier or resonance calculated, and a negative one means that the step gives out energy. Single points in PySCF, in a triple-zeta basis with diffuse functions (quadruple zeta for CCSD(T)), on ωB97X-D3(BJ) structures, with a shared spin–orbit shift and, unless the value is vertical, zero-point energy. A member may never have been made. Each ion has the lowest form that any start reached. Other isomers weren't searched for, and may lie lower. The check that follows covers only the members that are marked as within it. On 16 measured thresholds of dissociative ionisation (of halomethanes, three hydrides and three carbonyls), ωB97M-V is off by a mean of 0.25 eV (2.1%), which passes the limit of 3% that was set beforehand, as do its trends."], "members": [{"member": "e⁻ + SiMe2(NH2)2 → SiMe2(NH2)⁺ + NH2 + 2 e⁻", "ωB97M-V": 10.3, "PBE0-D3(BJ)": 10.21, "r²SCAN-D4": 10.15, "B2GP-PLYP-D3(BJ)": 10.26, "CCSD(T)": 10.4}, {"member": "e⁻ + GeMe2(NH2)2 → GeMe2(NH2)⁺ + NH2 + 2 e⁻", "ωB97M-V": 9.64, "PBE0-D3(BJ)": 9.54, "r²SCAN-D4": 9.5, "B2GP-PLYP-D3(BJ)": 9.62, "CCSD(T)": 9.75}, {"member": "e⁻ + SnMe2(NH2)2 → SnMe2(NH2)⁺ + NH2 + 2 e⁻", "ωB97M-V": 9.41, "PBE0-D3(BJ)": 9.27, "r²SCAN-D4": 9.23, "B2GP-PLYP-D3(BJ)": 9.33, "CCSD(T)": 9.48}], "agreement": {"margin": 0.05, "all methods": {"on_each_member's_sign": {"agree": 3, "disagree": 0}, "on_each_pair's_order": {"agree": 3, "disagree": 0}}, "PBE0-D3(BJ) against ωB97M-V": {"on_each_member's_sign": {"agree": 3, "disagree": 0}, "on_each_pair's_order": {"agree": 3, "disagree": 0}, "mean_difference": -0.11, "mean_absolute_difference_as_percent_of_the_mean_size": 1.1, "mean_absolute_difference_in_changes_between_members_as_percent_of_their_mean_size": 5.6}, "r²SCAN-D4 against ωB97M-V": {"on_each_member's_sign": {"agree": 3, "disagree": 0}, "on_each_pair's_order": {"agree": 3, "disagree": 0}, "mean_difference": -0.157, "mean_absolute_difference_as_percent_of_the_mean_size": 1.6, "mean_absolute_difference_in_changes_between_members_as_percent_of_their_mean_size": 4.5}, "B2GP-PLYP-D3(BJ) against ωB97M-V": {"on_each_member's_sign": {"agree": 3, "disagree": 0}, "on_each_pair's_order": {"agree": 3, "disagree": 0}, "mean_difference": -0.0467, "mean_absolute_difference_as_percent_of_the_mean_size": 0.5, "mean_absolute_difference_in_changes_between_members_as_percent_of_their_mean_size": 6.7}, "CCSD(T) against ωB97M-V": {"on_each_member's_sign": {"agree": 3, "disagree": 0}, "on_each_pair's_order": {"agree": 3, "disagree": 0}, "mean_difference": 0.0933, "mean_absolute_difference_as_percent_of_the_mean_size": 1.0, "mean_absolute_difference_in_changes_between_members_as_percent_of_their_mean_size": 4.5}}}, {"quantity": "the threshold at 0 K of dissociative attachment, with the electron on what remains, in eV", "methods_and_checks": ["A threshold is the least energy that an electron has to bring for the parts at rest, with no barrier or resonance calculated, and a negative one means that the step gives out energy. Single points in PySCF, in a triple-zeta basis with diffuse functions (quadruple zeta for CCSD(T)), on ωB97X-D3(BJ) structures, with a shared spin–orbit shift and, unless the value is vertical, zero-point energy. A member may never have been made. Each ion has the lowest form that any start reached. Other isomers weren't searched for, and may lie lower. Thresholds of attachment aren't checked against measurements."], "members": [{"member": "e⁻ + SiMe2(NH2)2 → SiMe2(NH2)⁻ + NH2", "ωB97M-V": 3.92, "PBE0-D3(BJ)": 3.85, "r²SCAN-D4": 3.8, "B2GP-PLYP-D3(BJ)": 3.94, "CCSD(T)": 3.87}, {"member": "e⁻ + GeMe2(NH2)2 → GeMe2(NH2)⁻ + NH2", "ωB97M-V": 2.48, "PBE0-D3(BJ)": 2.49, "r²SCAN-D4": 2.35, "B2GP-PLYP-D3(BJ)": 2.54, "CCSD(T)": 2.52}, {"member": "e⁻ + SnMe2(NH2)2 → SnMe2(NH2)⁻ + NH2", "ωB97M-V": 1.59, "PBE0-D3(BJ)": 1.56, "r²SCAN-D4": 1.41, "B2GP-PLYP-D3(BJ)": 1.55, "CCSD(T)": 1.57}], "agreement": {"margin": 0.05, "all methods": {"on_each_member's_sign": {"agree": 3, "disagree": 0}, "on_each_pair's_order": {"agree": 3, "disagree": 0}}, "PBE0-D3(BJ) against ωB97M-V": {"on_each_member's_sign": {"agree": 3, "disagree": 0}, "on_each_pair's_order": {"agree": 3, "disagree": 0}, "mean_difference": -0.03, "mean_absolute_difference_as_percent_of_the_mean_size": 1.4, "mean_absolute_difference_in_changes_between_members_as_percent_of_their_mean_size": 3.4}, "r²SCAN-D4 against ωB97M-V": {"on_each_member's_sign": {"agree": 3, "disagree": 0}, "on_each_pair's_order": {"agree": 3, "disagree": 0}, "mean_difference": -0.143, "mean_absolute_difference_as_percent_of_the_mean_size": 5.4, "mean_absolute_difference_in_changes_between_members_as_percent_of_their_mean_size": 2.6}, "B2GP-PLYP-D3(BJ) against ωB97M-V": {"on_each_member's_sign": {"agree": 3, "disagree": 0}, "on_each_pair's_order": {"agree": 3, "disagree": 0}, "mean_difference": 0.0133, "mean_absolute_difference_as_percent_of_the_mean_size": 1.5, "mean_absolute_difference_in_changes_between_members_as_percent_of_their_mean_size": 4.3}, "CCSD(T) against ωB97M-V": {"on_each_member's_sign": {"agree": 3, "disagree": 0}, "on_each_pair's_order": {"agree": 3, "disagree": 0}, "mean_difference": -0.01, "mean_absolute_difference_as_percent_of_the_mean_size": 1.4, "mean_absolute_difference_in_changes_between_members_as_percent_of_their_mean_size": 3.9}}}]}